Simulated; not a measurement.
{"formula": "BiMn2O5", "space_group": "Pbam", "property": "orbital make-up of the electronic states", "method": {"name": "r²SCAN+U (U = 1.7 eV on Mn), with Löwdin's projections of the states", "program": "our DFT code", "known_error": "In our tests on eleven compounds of Cr to Ni, VASP's U, which acts on other orbitals than our DFT code's, gave the d states 1 to 9 points more of the valence edge, in one made the lowest empty state another band's, and moved the d states' centre up by up to 0.4 eV and the anion's p down by up to 0.6 in the five where those were compared, while another choice of orbitals often changes a share by 10 to 60% of itself."}, "notes": ["Our DFT code projects the states on free atoms' orbitals, made orthogonal by Löwdin's method, and our own script averages over energy, so counts and shares are approximate.", "A shell's centre is the mean energy of the middle 80% of its filled states, over all its element's atoms, and its marks are the means around their 10% and 90% points. Its count includes its share of the bonds, so a formally empty shell has one too.", "What a shell has below the lowest energy that is counted, as in the 2s bands of N, O and F, is left out, so its count can be short.", "Energies are from the valence-band top, and states are counted down to −12 eV, or −17 for Bi 6s. A shell may have gaps between its marks, so its centre is a mean and needn't be a level. Weight in a distant band can pull a mark far out, and the centre too.", "The U lowers the filled states of the shell that it acts on and raises the empty ones, so these figures depend on its size.", "The shares of the highest filled and the lowest empty state are means over any states that are degenerate with them. Those within 0.3 eV can differ, since a flatter band nearby can outweigh that state.", "The rest of the states lies in shells that aren't named, such as most elements' outer s, or in no orbital, as between the atoms. Most metals' empty p shells aren't projected on, so their neighbours' counts and shares take in part of that weight.", "These states are calculated without spin–orbit coupling, which would split Bi 6p.", "The remaining notes are on the crystal's structure and ground state.", "In our tests on oxides, the gap in r²SCAN with a U missed measured ones by 0.5 eV on average, and was about as often too wide as too narrow.", "r²SCAN+U can choose the wrong magnetic order, or give one to a crystal that really has none."], "caution": "The crystal's structure or ground state is in some doubt; see the notes after the results.", "values": {"filled_shells": {"Bi 6s": {"electrons_per_atom": 1.8, "centre_eV": -8.25, "lower_mark_eV": -10.2, "upper_mark_eV": -0.8}, "Bi 6p": {"electrons_per_atom": 1.2, "centre_eV": -4.3, "lower_mark_eV": -6.1, "upper_mark_eV": -1.9}, "Mn 3d": {"electrons_per_atom": 4.8, "centre_eV": -3.95, "lower_mark_eV": -6.1, "upper_mark_eV": -1.3}, "O 2p": {"electrons_per_atom": 5.0, "centre_eV": -3.34, "lower_mark_eV": -5.8, "upper_mark_eV": -1.0}}, "shares_within_0.3_eV_of_the_valence_band_top_percent": {"O 2p": 65, "Mn 3d": 19, "Bi 6s": 12, "Bi 6p": 2, "the rest": 2}, "shares_within_0.3_eV_of_the_conduction_band_bottom_percent": {"Mn 3d": 53, "O 2p": 35, "Bi 6p": 4, "the rest": 8}, "shares_of_the_highest_filled_state_percent": {"O 2p": 60, "Mn 3d": 22, "Bi 6s": 13, "Bi 6p": 3, "the rest": 2}, "shares_of_the_lowest_empty_state_percent": {"Mn 3d": 54, "O 2p": 32, "Bi 6p": 5, "the rest": 8}}, "structure": {"cell": {"a": 7.562, "b": 8.555, "c": 5.785}, "sites": [["Bi", "4g", 0.158, 0.3348, 0], ["Mn", "4e", 0, 0, 0.259], ["Mn", "4h", 0.0927, 0.6503, 0.5], ["O", "4f", 0, 0.5, 0.2859], ["O", "4g", 0.1543, 0.0561, 0], ["O", "4h", 0.1448, 0.0727, 0.5], ["O", "8i", 0.1128, 0.8004, 0.2531]], "relaxed_in": "r²SCAN+U (U = 1.7 eV on Mn)", "starting_structure": "a measured one from the Crystallography Open Database"}, "ground_state": {"method": "r²SCAN+U", "program": "our DFT code", "energy_above_hull_meV_per_atom": 0, "magnetic_order": "antiferromagnetic"}, "notes_on_the_results": {"notes": ["The remaining notes are on the crystal's structure and ground state.", "An atom of Mn has a shortest bond of 1.88 Å, against 1.73 in the starting structure. So it may have ended in a higher spin state than the real crystal's, and then the structure, moments and gap aren't the real one's.", "The electrons with a U may settle in several states, and this is the lowest that a search found in this cell."]}, "run_times": {"this_property": ["Our DFT code, r²SCAN+U single point with density of states (64 atoms, 45 k-points, 280-point k-mesh for the density of states, spin-polarised): 14 min on 16 vCPUs (AMD EPYC)."]}}